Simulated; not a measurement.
{"formula": "Rb2Li2TeSe", "space_group": "P4mm", "property": "relaxed structure and formation energy", "method": {"name": "r²SCAN+rVV10", "program": "dft"}, "notes": ["A learned potential took the relaxation's first steps, and DFT finished it. No distortion of lower symmetry was looked for, except any that an order of spins or orbitals brings, so the crystal may be unstable against one.", "The values with spin–orbit coupling rest on a further run, with no atom moved. All the others leave it out.", "The hull is built from a list of measured and predicted phases of these elements, in the same method. Most of those were relaxed by a learned potential and then loosely by DFT, which in a few left the potential's cell as it was.", "A label such as Rb1 counts that element's sites, in the structure's order.", "The formation energy is relative to bcc Rb, bcc Li, trigonal Te and trigonal Se.", "Our list of phases has no other structure of this formula, so none was compared.", "The gap in r²SCAN+rVV10 is typically 20 to 30% too narrow, by our tests.", "With spin–orbit coupling a gap in r²SCAN+rVV10 is usually too narrow, so it needn't be nearer the real one than the gap without."], "values": {"formation_energy_eV_per_atom": -1.308, "energy_above_hull_meV_per_atom": 15, "cohesive_energy_eV_per_atom": 2.99, "band_gap_eV": 2.79, "gap_is_direct": false, "least_direct_gap_eV": 2.84, "density_g_per_cm3": 3.75, "volume_Å3_per_atom": 28.88, "magnetic_order": "none", "formation_energy_with_spin_orbit_eV_per_atom": -1.305, "band_gap_with_spin_orbit_eV": 2.58, "least_direct_gap_with_spin_orbit_eV": 2.64, "dimensions_of_bonding": 3, "is_polar": true, "nearest_neighbours_Å": {"Li–Se": 2.72, "Li–Te": 2.82, "Rb–Li": 3.42, "Rb–Se": 3.54}, "neighbours": {"Rb1": "4 Li at 3.42 Å, 4 Se at 3.54 Å, 2 Te at 3.71 and 3.99 Å and 4 Rb at 4.15 Å [RbSe₄Te₂ octahedron, angles 71 to 109°]", "Rb2": "1 Se at 3.57 Å, 4 Te at 3.59 Å, 4 Li at 3.67 Å and 4 Rb at 4.15 Å [1 more Se at 4.13 Å]", "Li": "2 Se at 2.72 Å, 2 Te at 2.82 Å, 4 Li at 3.35 Å and 2 Rb at 3.42 Å [LiSe₂Te₂ tetrahedron, angles 105 to 121°]", "Te": "4 Li at 2.82 Å and 5 Rb (4 at 3.59 and 1 at 3.71 Å)", "Se": "4 Li at 2.72 Å and 5 Rb (4 at 3.54 and 1 at 3.57 Å)"}, "lowest_mixture_of_other_formulas": [{"formula": "RbLiSe", "space_group": "P4/nmm", "share_of_atoms": 0.5, "formation_energy_eV_per_atom": -1.394, "structure_is_from": "the Materials Project"}, {"formula": "RbLiTe", "space_group": "P4/nmm", "share_of_atoms": 0.5, "formation_energy_eV_per_atom": -1.252, "structure_is_by_analogy": true}], "energy_above_that_mixture_meV_per_atom": 15}, "structure": {"cell": {"a": 4.744, "c": 7.699}, "sites": [["Rb", "1a", 0, 0, 0], ["Rb", "1b", 0.5, 0.5, 0.3171], ["Li", "2c", 0.5, 0, 0.6803], ["Te", "1a", 0, 0, 0.4817], ["Se", "1b", 0.5, 0.5, 0.8533]], "relaxed_in": "r²SCAN+rVV10", "before_relaxation": {"source": "a calculated one from the Open Quantum Materials Database", "space_group": "P4mm", "cell": {"a": 4.766, "c": 7.769}, "sites": [["Rb", "1a", 0, 0, 0], ["Rb", "1b", 0.5, 0.5, 0.3244], ["Li", "2c", 0.5, 0, 0.6824], ["Te", "1a", 0, 0, 0.4848], ["Se", "1b", 0.5, 0.5, 0.8521]]}}, "notes_on_the_results": {"notes": ["Through its 2 Te and 2 Se, Li shares edges with 4 Li, and corners with 4 Li (Li–Te/Se–Li 114 to 121°). That count leaves out Rb.", "No moments survive from a start with parallel spins.", "The band gap is indirect, from Z to Γ. The least direct gap lies at Γ."], "on_the_method": {"known_error": "On compounds with a large volume per atom in our tests, it missed measured formation enthalpies by 0.06 eV per atom and volumes by 1.7% on average. Its competing phases and elements may have used any of our builds. Put on one zero, their energies agreed within 0.13 meV per atom in nine of ten, but about one magnetic run in fifty ended in another state."}}, "run_times": {"relaxation_and_ground_state": ["The learned potential PET-MAD, first guess at the structure, which DFT may not use (6 atoms): 9 s on 4 vCPUs (AMD EPYC).", "r²SCAN+rVV10 single point, 3 runs (6 atoms): from 6 s (36 k-points) to 18 s (75 k-points, spin-polarised) on 4 vCPUs (Intel Xeon), summing to 36 s.", "r²SCAN+rVV10 relaxation (6 atoms, 75 k-points, 5 steps): 11 s on 4 vCPUs (Intel Xeon).", "r²SCAN+rVV10 single point with band energies, 2 runs (6 atoms, 75 k-points): 8 s (bands at 11 k-points) and 13 s (bands at 59 k-points) on 4 vCPUs (Intel Xeon).", "r²SCAN+rVV10+SOC single point with band energies (6 atoms, 36 k-points, bands at 10 k-points): 14 s on 4 vCPUs (Intel Xeon).", "r²SCAN+rVV10+SOC single point with band energies (6 atoms, 36 k-points, with a search for the band edges over many further k-points): 12 s on 16 vCPUs (Intel Xeon).", "Together these used 9.3 vCPU-minutes."]}}